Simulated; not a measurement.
{"formula": "Ag7PS6", "space_group": "P2_13", "property": "point defect", "of": {"defect": "S vacancy", "site": ["S", "4a", 0.9655, 0.9655, 0.9655]}, "method": {"name": "r²SCAN supercell at one k-point, searched from several starting structures in PBEsol, corrected for its size, and set against HSE06's band edges", "program": "VASP 6.6.1, with our DFT code for the band edges and the permittivity, and pydefect 0.10.1 for the correction", "known_error": "Seven anion vacancies' levels were 0.6 eV from measured ones on average; formation energies were 0.5 eV off for Schottky and Frenkel pairs, nearly all in halides, and a like calculation of neutral oxygen vacancies was 0.8 eV off."}, "notes": ["Only the nearest neighbours are listed, so longer bonds may be left out.", "The remaining notes are on the crystal's structure and ground state.", "r²SCAN puts Cu's and Ag's filled d levels too high, so such a compound's gap is typically 0.6 to 1.1 eV too narrow, and can close."], "caution": "Some of these results are doubtful; see the notes after them.", "values": {"host_band_gap_eV": 1.97, "stable_charges": [2, 0], "transition_levels": [{"charges": "+2/0", "above_valence_band_eV": 0.6, "below_conduction_band_eV": 1.36}], "formation_energy_with_fermi_level_at_valence_band_top_eV": {"+2": -0.43, "0": 0.78, "-1": 3.09, "-2": 4.97}, "formation_energy_with_fermi_level_in_mid_gap_eV": 0.78, "growth_for_these_energies": {"favours_the_defect": "most", "chemical_potentials_from_elements_at_0_K_eV": {"S": -0.46}, "in_equilibrium_with": ["elemental Ag", "solid Ag₃PS₄ from the Materials Project"]}, "opposite_growth": {"chemical_potentials_from_elements_at_0_K_eV": {"S": 0.0}, "in_equilibrium_with": ["elemental S"], "adds_to_formation_energy_eV": 0.46}}, "structure": {"cell": {"a": 10.433}, "sites": [["Ag", "4a", 0.0983, 0.0983, 0.0983], ["Ag", "12b", 0.016, 0.3499, 0.3226], ["Ag", "12b", 0.0265, 0.762, 0.7608], ["P", "4a", 0.4982, 0.4982, 0.4982], ["S", "4a", 0.2317, 0.2317, 0.2317], ["S", "4a", 0.6132, 0.6132, 0.6132], ["S", "4a", 0.9655, 0.9655, 0.9655], ["S", "12b", 0.1065, 0.6219, 0.1153]], "relaxed_in": "r²SCAN", "starting_structure": "a calculated one from the Materials Project"}, "ground_state": {"method": "r²SCAN", "program": "our DFT code", "energy_above_hull_meV_per_atom": 0, "magnetic_order": "none"}, "notes_on_the_results": {"notes": ["Charges from +2 to −2 were calculated, in a supercell of 56 atoms whose images lie 10.4 Å apart. There, at one mean-value k-point, away from Γ, VASP relaxed 14 defect structures with PBEsol, and then, with r²SCAN, the best at each charge that the defect held. A relaxation stops, often at its first step in the second functional, once it is predicted to gain under 4 meV more in the first or 8 meV in the second, and that gain is counted. One that runs out of steps may have up to 50 meV left. The size correction (after Kumagai and Oba) uses a static permittivity of 15.8. Of two sites it is on the one that is lowest at a charge of +2, by 0.71 eV in PBEsol. Its other charges were started only there, and on another site its levels may differ. Of the four sites that S has, only three were calculated.", "Aligned by the mean electrostatic potential, HSE06's valence-band top lies 0.50 eV below r²SCAN's, and its conduction-band bottom 0.15 eV above r²SCAN's, whose gap is 1.32 eV with the supercell's settings. Unless it is said below, a deep level stays put while those edges move, so its depth changes by that edge's shift.", "The level (+2/0) takes more than one electron at once (negative U), and there the charge +1 lies 0.55 eV higher. No negative state was found to be stable in the gap (though the crossing (0/−2) lies only 0.13 eV inside the conduction band).", "At a charge of +2, one Ag atom nearby moves 1.3 Å, and then has 3 S at 2.48 to 2.73 Å, while 3 other Ag atoms move 1.0 to 1.1 Å away from the site. At a charge of 0, one Ag atom nearby moves 1.5 Å towards the site, and then has 2 S at 2.73 to 3.24 Å and 7 Ag at 2.75 to 3.03 Å, while 2 other Ag atoms move 1.0 to 1.1 Å towards the site.", "At a charge of −2 it or the atoms near it can rearrange, but the best such structure that was found misses being stable by 0.25 eV where it comes nearest: one Ag atom nearby moves 2.8 Å, into the empty site, and then has 9 Ag at 2.68 to 3.05 Å, while 2 other Ag atoms move 1.4 to 1.5 Å towards the site.", "At a charge of 0, −1 and −2 at least one starting structure didn't settle, or rearranged the whole cell, and is left out. It didn't settle on every site, so a lower one may have been missed.", "These numbers aren't settled, and are only for information. With the Fermi level at the valence-band top, the formation energy came out at 0.73 eV at a charge of +1.", "With the Fermi level less than 0.21 eV above the valence-band top its energy is below zero, so it would form until it had pushed the Fermi level back."]}, "run_times": {"this_property": ["Our DFT code, r²SCAN single point (56 atoms, 3×3×3 k-mesh): 22 s on 16 vCPUs (AMD EPYC).", "Our DFT code, HSE06 single point with band energies (56 atoms, 4 k-points, bands at 2 k-points): 5.5 min on 32 vCPUs (AMD EPYC).", "Our DFT code, r²SCAN single point with band energies (56 atoms, 3×3×3 k-mesh, bands at 4 k-points): 27 s on 16 vCPUs (AMD EPYC).", "Our DFT code, r²SCAN DFPT Γ-point phonons, permittivity and Born charges with their ground state (56 atoms, 3×3×3 k-mesh, further k-points of its own for the field's response): 13 min on 16 vCPUs (AMD EPYC).", "Our DFT code, r²SCAN DFPT Γ-point phonons with their ground state (56 atoms, 5×5×5 k-mesh): 32 min on 16 vCPUs (AMD EPYC).", "pydefect, finite-size charge corrections, 15 runs: 2 to 3 s each on 4 vCPUs, summing to 32 s.", "Its runs, timed or not, include those on the perfect crystal, and any on an element, but not those behind its hull of competing phases."]}}